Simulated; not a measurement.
{"formula": "Ti6VRh5", "space_group": "Cmmm", "property": "electric field gradients and quadrupole couplings", "method": {"name": "r²SCAN", "program": "dft", "known_error": "In our tests on 74 crystals, 83 quadrupole couplings of various elements lay typically 10% from the measured ones, and within 25% four times in five, though small ones can be far off."}, "notes": ["The gradients are for atoms at rest. Vzz is the tensor's principal value of largest size. A coupling is the size of eQVzz/h, for the isotope's tabulated quadrupole moment Q (Stone, IAEA, INDC(NDS)-0833, 2021). A site's number counts its element's sites in the structure's order."], "caution": "Some of these results are doubtful; see the notes after them.", "values": {"sites": {"Ti1": {"Vzz_1e21_V_per_m2": -0.73, "asymmetry": 0.88, "isotope": "49Ti", "quadrupole_coupling_size_MHz": 4.34, "highest_NQR_line_MHz": 0.852}, "Ti2": {"Vzz_1e21_V_per_m2": -0.56, "asymmetry": 0.98, "isotope": "49Ti", "quadrupole_coupling_size_MHz": 3.36, "highest_NQR_line_MHz": 0.645}, "V": {"Vzz_1e21_V_per_m2": 0.11, "asymmetry": 0.8, "Vzz_axis": "along c", "isotope": "51V", "quadrupole_coupling_size_MHz": 0.137, "highest_NQR_line_MHz": 0.027}, "Rh1": {"Vzz_1e21_V_per_m2": -7.09, "asymmetry": 0.19}, "Rh2": {"Vzz_1e21_V_per_m2": 4.3, "asymmetry": 0.14}, "Rh3": {"Vzz_1e21_V_per_m2": -0.46, "asymmetry": 0.16}}}, "structure": {"cell": {"a": 4.318, "b": 12.947, "c": 6.277}, "sites": [["Ti", "4k", 0, 0, 0.2448], ["Ti", "8n", 0, 0.3362, 0.2465], ["V", "2b", 0.5, 0, 0], ["Rh", "2c", 0.5, 0, 0.5], ["Rh", "4i", 0, 0.1686, 0], ["Rh", "4j", 0, 0.1672, 0.5]], "relaxed_in": "r²SCAN", "starting_structure": "a calculated one from the Alexandria database"}, "ground_state": {"method": "r²SCAN", "program": "dft", "energy_above_hull_meV_per_atom": 0, "magnetic_order": "none"}, "notes_on_the_results": {"notes": ["At V, a coarser mesh of k-points changes the gradient by 25%.", "By Löwdin's projections, V's d orbitals hold 4.19 electrons, and dxy + dx²−y² − (dxz + dyz)/2 − dz² is −0.03, with z along the axis of Vzz. These counts move charge from anions to cations, so they compare only between sites with like neighbours, and to about 0.03 electron. A positive imbalance makes Vzz more positive, but uneven p orbitals, which aren't counted, often outweigh it.", "At Ti1, Ti2, Rh1, Rh2 and Rh3, a coarser mesh of k-points may change the gradient by up to a quarter, or by 0.04 × 10²¹ V/m² where it is small.", "Where the asymmetry is near 1, Vzz's sign and axis say little."]}, "run_times": {"this_property": ["r²SCAN single point with electric field gradients (12 atoms, 1,050 k-points): 15 s on 16 vCPUs (AMD EPYC).", "r²SCAN single point with electric field gradients (12 atoms, 480 k-points): 33 s on 4 vCPUs (AMD EPYC).", "r²SCAN single point (12 atoms, 480 k-points): 58 s on 4 vCPUs (AMD EPYC).", "Together these used 10 vCPU-minutes."]}}